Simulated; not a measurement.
{"formula": "CuMnP2Se6", "space_group": "C2", "property": "orbital make-up of the electronic states", "method": {"name": "r²SCAN+rVV10, with Löwdin's projections of the states", "program": "our DFT code", "known_error": "In our tests on 61 crystals, our DFT code and VASP agreed within 0.05 eV on a centre and 1 point on a share nine times in ten, but another choice of orbitals often changes a share by 10 to 60% of itself, and typically moves a centre by 0.1 eV, or by 0.3 for an early metal's d and 0.7 for a metal's p."}, "notes": ["Our DFT code projects the states on free atoms' orbitals, made orthogonal by Löwdin's method, and our own script averages over energy, so counts and shares are approximate.", "A shell's centre is the mean energy of the middle 80% of its filled states, over all its element's atoms, and its marks are the means around their 10% and 90% points. Its count includes its share of the bonds, so a formally empty shell has one too.", "Energies are from the Fermi level, and states are counted down to −12 eV, or −17 for P 3p and Se 4p. A shell may have gaps between its marks, so its centre is a mean and needn't be a level. Weight in a distant band can pull a mark far out, and the centre too.", "Densities of states are of both spins, and are converged to about 5%, except beside narrow peaks and in dips. Those at the Fermi level are averaged over about 0.1 eV, so beside a steep edge they take in its tail.", "The rest of the states lies in shells that aren't named, such as most elements' outer s, or in no orbital, as between the atoms. Most metals' empty p shells aren't projected on, so their neighbours' counts and shares take in part of that weight.", "These states are calculated without spin–orbit coupling, which would split Se 4p.", "The remaining notes are on the crystal's structure and ground state.", "Without a U, r²SCAN+rVV10 can turn an insulating sulfide or selenide with moments into a metal, as r²SCAN did GaV₄S₈ in our tests, though most such metals had no gap in HSE06 either.", "r²SCAN+rVV10 can give a metal moments that are too large, or that the real one lacks, and can choose the wrong order."], "structure": {"cell": {"a": 6.208, "b": 10.903, "c": 6.951, "beta": 105.96}, "sites": [["Cu", "2a", 0, 0, 0], ["Mn", "2a", 0, 0.6743, 0], ["P", "4c", 0.0552, 0.3392, 0.1659], ["Se", "4c", 0.2422, 0.8413, 0.2526], ["Se", "4c", 0.256, 0.5079, 0.2425], ["Se", "4c", 0.2524, 0.6702, 0.7497]], "relaxed_in": "r²SCAN+rVV10", "starting_structure": "a calculated one, made by putting other elements into a structure from the Materials Project or the Crystallography Open Database and relaxing it with the learned potential PET-OMat"}, "values": {"filled_shells": {"Cu 3d": {"electrons_per_atom": 9.7, "centre_eV": -2.36, "lower_mark_eV": -3.5, "upper_mark_eV": -1.0}, "Mn 3d": {"electrons_per_atom": 5.3, "centre_eV": -3.3, "lower_mark_eV": -4.3, "upper_mark_eV": -1.4}, "P 3p": {"electrons_per_atom": 3.0, "centre_eV": null, "lower_mark_eV": null, "upper_mark_eV": -2.9}, "Se 4p": {"electrons_per_atom": 4.5, "centre_eV": -3.29, "lower_mark_eV": -6.6, "upper_mark_eV": -0.9}}, "states_at_the_fermi_level_per_eV_per_atom": 0.33, "mean_states_per_eV_per_atom_in_ranges_from_the_fermi_level": {"−1.5 to 0 eV": 0.45, "−0.3 to 0 eV": 0.32, "0 to 0.3 eV": 0.31, "0 to 1.5 eV": 0.1}, "shares_at_the_fermi_level_percent": {"Se 4p": 65, "Cu 3d": 23, "Mn 3d": 8, "P 3p": 1, "the rest": 3}, "states_at_the_fermi_level_per_eV_per_atom_of_its_element": {"Cu 3d": 0.74, "Mn 3d": 0.26, "P 3p": 0.018, "Se 4p": 0.35}}, "ground_state": {"method": "r²SCAN+rVV10", "program": "our DFT code", "energy_above_hull_meV_per_atom": 3, "magnetic_order": "ferromagnetic"}, "notes_on_the_results": {"notes": ["Part of P 3p lies far down, among the s bands, which pull its lower mark down to −13.9 eV, and can pull its centre too, which comes out at −7.13 eV, so neither is given as a value.", "Within 1.5 eV of the Fermi level the density of states, per eV and atom and averaged over about 0.1 eV, is highest (0.85) at −0.50 eV. It stays above half of that from −0.83 to −0.33 eV. Unaveraged, it is under 0.002, as in a gap or a very light band, from about +0.48 to +1.03 eV."]}, "run_times": {"this_property": ["Our DFT code, r²SCAN+rVV10 single point with density of states (10 atoms, 294 k-points, 1,690-point k-mesh for the density of states, spin-polarised): 3.9 min on 16 vCPUs (AMD EPYC)."]}}